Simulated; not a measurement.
{"formula": "La4Sn2Bi", "space_group": "I-42d", "property": "Mössbauer parameters", "of": {"nucleus": "119Sn"}, "method": {"name": "r²SCAN", "program": "dft", "known_error": "In our tests its isomer shifts missed 27 measured ones by 0.12 mm/s on average, and its splittings were typically a quarter off, and too large for tin(II)."}, "notes": ["The parameters are for atoms at rest. Velocities are for the γ ray of 23.87 keV. The splitting has the sign of eQVzz, for the excited level's tabulated quadrupole moment Q of −132 mb (Stone, IAEA, INDC(NDS)-0833, 2021).", "The hyperfine field rests on the calculated magnetic order, leaves out its orbital and dipolar parts, and isn't given as a value. At Sb in Pd₂MnSb it was 15% too large (Phys. Rev. C 13, OSTI 7362589).", "The isomer shift is against CaSnO₃ or SnO₂, from the density at the nucleus by a straight line that is fitted to the measured shifts of 27 sites. How well it ranks similar crystals hasn't been tested.", "Spin–orbit coupling is left out, which can move the gradients at and beside Sn and Bi. In our tests it moved some heavy elements' by next to nothing, and Bi's in Bi₂Se₃ by over half.", "The gradients are those of the magnetic state, whose order, uneven filling of the orbitals or slight distortion can give a site a gradient or an asymmetry that the structure's symmetry forbids."], "caution": "The crystal's structure or ground state is in some doubt; see the notes after the results.", "values": {"sites": {"Sn": {"isomer_shift_mm_per_s": 1.9, "quadrupole_splitting_mm_per_s": -0.43, "Vzz_1e21_V_per_m2": 4.92, "asymmetry": 0.58, "Vzz_axis": "at right angles to c", "contact_hyperfine_field_T": null}}}, "structure": {"cell": {"a": 9.863, "c": 9.858}, "sites": [["La", "16e", 0.0715, 0.1785, 0.309], ["Sn", "8d", 0.3729, 0.25, 0.125], ["Bi", "4a", 0, 0, 0]], "relaxed_in": "r²SCAN", "starting_structure": "a guess, made by putting other elements into another crystal's structure, and relaxing or resizing it with learned potentials"}, "ground_state": {"method": "r²SCAN", "program": "dft", "energy_above_hull_meV_per_atom": 3, "magnetic_order": "ferromagnetic", "kind_of_order_is_decided_in_this_method": false}, "notes_on_the_results": {"notes": ["At Sn the calculation gives a contact hyperfine field of −3.3 T, counted as positive along the crystal's net spin moment.", "By Löwdin's projections, Sn's valence shell holds 1.40 s and 3.20 p electrons, of which the p orbital along the axis of Vzz holds 1.07 electrons, and the two across it 1.07 each on average. These counts move charge from anions to cations, so they compare only between sites with like neighbours, and to about 0.03 electron. In our tests an imbalance of under 0.2 electron followed the gradient poorly. In a few test crystals an s electron was worth about +3.6 mm/s of shift, and a p electron −0.4.", "The remaining notes are on the crystal's structure and ground state.", "The magnetic order is undecided, since the lowest states are too close to rank with confidence. DFT often gives a metal weak moments that the real one lacks, so this one's may not be real."]}, "run_times": {"this_property": ["r²SCAN single point with electric field gradients, 2 runs (14 atoms, spin-polarised): 68 s (192 k-points) and 1.9 min (8×8×8 k-mesh) on 16 vCPUs.", "r²SCAN single point (14 atoms, 192 k-points, spin-polarised): 82 s on 16 vCPUs (AMD EPYC).", "Together these used 71 vCPU-minutes."]}}